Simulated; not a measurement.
{"formula": "SrSnS3", "space_group": "Pnma", "property": "Mössbauer parameters", "of": {"nucleus": "119Sn"}, "method": {"name": "r²SCAN", "program": "dft", "known_error": "In our tests its isomer shifts missed 27 measured ones by 0.12 mm/s on average, and its splittings were typically a quarter off, and too large for tin(II)."}, "notes": ["The parameters are for atoms at rest. The splitting has the sign of eQVzz, for the excited nucleus's tabulated quadrupole moment Q of −132 mb (Stone, IAEA, INDC(NDS)-0833, 2021).", "The isomer shift is against CaSnO₃ or SnO₂, from the density at the nucleus by a straight line that is fitted to measured shifts. How well it ranks similar crystals hasn't been tested.", "Spin–orbit coupling is left out, which can move the gradients at and beside Sn. In our tests it moved some heavy elements' by next to nothing, and Bi's in Bi₂Se₃ by over half.", "The remaining notes are on the crystal's structure and ground state.", "The gap in r²SCAN is typically 20 to 30% too narrow, by our tests."], "values": {"sites": {"Sn": {"isomer_shift_mm_per_s": 1.17, "quadrupole_splitting_mm_per_s": 0.61, "Vzz_1e21_V_per_m2": -6.99, "asymmetry": 0.6, "Vzz_axis": "towards a neighbouring S"}}}, "structure": {"cell": {"a": 8.33, "b": 3.889, "c": 14.182}, "sites": [["Sr", "4c", 0.0766, 0.25, 0.177], ["Sn", "4c", 0.3275, 0.25, 0.9423], ["S", "4c", 0.203, 0.25, 0.7852], ["S", "4c", 0.3473, 0.25, 0.505], ["S", "4c", 0.4739, 0.25, 0.1043]], "relaxed_in": "r²SCAN", "starting_structure": "a calculated one from the Materials Project"}, "ground_state": {"method": "r²SCAN", "program": "dft", "energy_above_hull_meV_per_atom": 4, "magnetic_order": "none"}, "notes_on_the_results": {"notes": ["By Löwdin's projections, Sn's valence shell holds 1.16 s and 1.96 p electrons, of which the p orbital along the axis of Vzz holds 0.67 electrons, and the two across it 0.65 each on average. These counts move charge from anions to cations, so they compare only between sites with like neighbours, and to about 0.03 electron. So small an imbalance says little about the gradient. In a few test crystals an s electron was worth about +3.6 mm/s of shift, and a p electron −0.4."]}, "run_times": {"this_property": ["r²SCAN single point with electric field gradients (20 atoms, 84 k-points): 20 s on 4 vCPUs (Intel Xeon).", "r²SCAN single point (20 atoms, 84 k-points): 37 s on 4 vCPUs (Intel Xeon).", "Together these used 3.8 vCPU-minutes."]}}